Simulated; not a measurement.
{"formula": "KSi2O3N", "space_group": "P6_322", "property": "orbital make-up of the electronic states", "method": {"name": "r²SCAN, with Löwdin's projections of the states", "program": "our DFT code", "known_error": "In our tests on 61 crystals, our DFT code and VASP agreed within 0.05 eV on a centre and 1 point on a share nine times in ten, but another choice of orbitals often changes a share by 10 to 60% of itself, and typically moves a centre by 0.1 eV, or by 0.3 for an early metal's d and 0.7 for a metal's p."}, "notes": ["Our DFT code projects the states on free atoms' orbitals, made orthogonal by Löwdin's method, and our own script averages over energy, so counts and shares are approximate.", "A shell's centre is the mean energy of the middle 80% of its filled states, over all its element's atoms, and its marks are the means around their 10% and 90% points. Its count includes its share of the bonds, so a formally empty shell has one too.", "What a shell has below the lowest energy that is counted, as in the 2s bands of N, O and F, is left out, so its count can be short.", "Energies are from the valence-band top, and states are counted down to −12 eV, or −17 for K 3p. A shell may have gaps between its marks, so its centre is a mean and needn't be a level. Weight in a distant band can pull a mark far out, and the centre too.", "The shares of the highest filled and the lowest empty state are means over any states that are degenerate with them. Those within 0.3 eV can differ, since a flatter band nearby can outweigh that state.", "The remaining notes are on the crystal's structure and ground state.", "The gap in r²SCAN is typically 20 to 30% too narrow, by our tests."], "caution": "Some of these results are doubtful; see the notes after them.", "structure": {"cell": {"a": 4.965, "c": 9.038}, "sites": [["K", "2b", 0, 0, 0.25], ["Si", "4f", "1/3", "2/3", 0.0694], ["O", "6g", 0.6061, 0, 0], ["N", "2c", "1/3", "2/3", 0.25]], "relaxed_in": "r²SCAN", "starting_structure": "a calculated one, made by putting other elements into a structure from the Materials Project or the Crystallography Open Database and relaxing it with the learned potential PET-OMat"}, "values": {"filled_shells": {"K 3p": {"electrons_per_atom": 6.0, "centre_eV": -12.26, "lower_mark_eV": -12.3, "upper_mark_eV": -12.1}, "Si 3p": {"electrons_per_atom": 1.0, "centre_eV": -5.55, "lower_mark_eV": -8.1, "upper_mark_eV": -1.5}, "O 2p": {"electrons_per_atom": 5.2, "centre_eV": -4.38, "lower_mark_eV": -8.2, "upper_mark_eV": -2.3}, "N 2p": {"electrons_per_atom": 4.7, "centre_eV": -1.83, "lower_mark_eV": -6.2, "upper_mark_eV": -0.2}}, "shares_within_0.3_eV_of_the_valence_band_top_percent": {"N 2p": 71, "O 2p": 21, "Si 3p": 4, "the rest": 3}, "shares_within_0.3_eV_of_the_conduction_band_bottom_percent": {"Si 3p": 2, "O 2p": 1, "N 2p": 1, "the rest": 96}, "shares_of_the_highest_filled_state_percent": {"N 2p": 70, "O 2p": 24, "Si 3p": 3, "the rest": 3}, "shares_of_the_lowest_empty_state_percent": {"Si 3p": 1, "the rest": 99}}, "ground_state": {"method": "r²SCAN", "program": "our DFT code", "energy_above_hull_meV_per_atom": 14, "magnetic_order": "none"}, "notes_on_the_results": {"notes": ["The highest energy at which K 3p holds most of the states is −12.03 eV, and the next band begins 1.45 eV above that.", "The rest of the states lies in shells that aren't named, such as most elements' outer s, or in no orbital, as between the atoms. At the conduction-band bottom it is so large that the named shells are a poor description. Most metals' empty p shells aren't projected on, so their neighbours' counts and shares take in part of that weight."]}, "run_times": {"this_property": ["Our DFT code, r²SCAN single point with density of states (14 atoms, 108 k-points, 1,014-point k-mesh for the density of states): 14 s on 16 vCPUs (Intel Xeon)."]}}